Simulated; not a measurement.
{"material": "amorphous Ge₃₅Ga₇Se₅₈", "nominal_atomic_percent": {"Ga": 7.0, "Ge": 35.0, "Se": 58.0}, "how_its_cells_were_made": "A learned potential (a NEP) cooled 6 melts of about 100 atoms (starting temperature 1200 K) at 0.7 K/ps, under 0.3 GPa, and another, PET-MAD, annealed them. VASP, in r²SCAN+rVV10 without spin, then relaxed each glass's atoms and volume at 0 K. The melts were cooled under a load, which was chosen to bring six trial glasses near their measured densities. So fast a quench leaves more disorder than a real glass has, and the composition may really crystallise or unmix.", "cell": "Number 2 of 6. One cell's values scatter about the glass's.", "atoms_in_the_cell": {"Ga": 8, "Ge": 35, "Se": 58}, "structure": {"method": "A learned potential's quench, last relaxed in r²SCAN+rVV10 by our DFT code.", "cubic_cell_side_angstrom": 14.024, "positions_angstrom": {"Ga": [[10.05, 10.52, 7.63], [4.34, 2.41, 12.83], [13.04, 4.02, 6.8], [10.79, 13.08, 13.71], [7.35, 11.56, 5.35], [0.64, 2.68, 12.04], [5.11, 4.81, 6.08], [5.28, 5.82, 13.74]], "Ge": [[11.88, 9.67, 13.29], [5.12, 12.9, 0.43], [7.0, 3.62, 8.44], [2.85, 10.57, 8.94], [0.67, 12.78, 4.04], [12.49, 0.17, 6.58], [7.02, 7.92, 6.63], [6.06, 10.97, 8.7], [13.25, 12.05, 9.81], [7.88, 5.14, 11.5], [2.89, 2.62, 9.84], [7.3, 3.0, 4.12], [3.42, 13.62, 2.69], [9.3, 8.19, 12.58], [6.82, 6.45, 3.21], [8.4, 13.63, 2.42], [2.25, 4.48, 8.28], [7.54, 13.79, 11.61], [12.29, 1.95, 1.44], [4.15, 8.46, 1.91], [0.02, 4.87, 0.2], [7.73, 13.56, 8.89], [3.52, 13.41, 11.03], [5.33, 1.31, 4.53], [13.91, 7.79, 2.27], [12.34, 5.31, 3.29], [2.17, 1.47, 5.78], [8.98, 2.56, 0.14], [1.5, 10.63, 0.68], [14.02, 10.84, 6.8], [9.84, 13.7, 6.25], [1.77, 8.36, 12.76], [0.36, 5.53, 9.68], [10.07, 2.93, 10.16], [7.69, 10.91, 13.5]], "Se": [[7.06, 13.69, 6.49], [6.82, 11.99, 3.06], [5.77, 12.14, 11.94], [4.98, 1.58, 10.49], [8.23, 4.63, 2.64], [11.65, 4.48, 1.12], [9.21, 1.46, 3.73], [8.0, 2.78, 11.83], [12.51, 2.09, 8.07], [13.39, 7.77, 13.89], [1.08, 13.05, 1.73], [9.76, 11.22, 5.33], [9.91, 9.37, 0.58], [13.08, 11.15, 4.65], [10.06, 12.75, 8.67], [10.51, 12.63, 2.0], [11.86, 7.64, 3.47], [4.07, 5.94, 7.96], [0.46, 12.99, 7.72], [12.42, 9.93, 8.3], [3.27, 0.4, 13.6], [8.77, 8.67, 8.25], [1.39, 3.97, 6.08], [3.96, 10.52, 0.35], [5.54, 3.57, 0.47], [11.19, 8.76, 11.23], [11.18, 1.4, 13.23], [7.58, 4.53, 6.14], [8.75, 1.83, 8.3], [4.66, 5.75, 3.92], [1.17, 1.01, 10.4], [1.9, 9.5, 7.02], [8.99, 5.2, 9.4], [4.58, 9.19, 9.68], [4.05, 12.55, 8.39], [2.72, 4.02, 11.85], [8.06, 8.09, 4.35], [1.35, 11.09, 10.74], [3.02, 6.72, 0.3], [4.72, 2.44, 6.63], [7.45, 0.56, 0.44], [5.74, 10.09, 6.3], [3.06, 2.01, 3.46], [0.59, 2.38, 0.41], [13.07, 4.33, 11.35], [12.81, 6.07, 8.0], [9.36, 5.91, 13.16], [7.3, 9.1, 11.87], [2.83, 12.44, 4.85], [1.51, 9.33, 2.87], [11.53, 3.89, 4.92], [0.69, 5.56, 2.82], [6.51, 7.49, 1.05], [1.24, 7.56, 10.47], [13.79, 0.93, 4.56], [9.37, 12.11, 12.02], [5.71, 5.96, 11.37], [12.86, 11.79, 13.3]]}}, "density": {"method": "The volume that VASP's r²SCAN+rVV10 gave after the learned potential's quench.", "known_error": "It was about 4% under the measured density in 32 chalcogenide glasses and films.", "g_per_cm3": 4.62}, "thermal_conductivity": {"method": "Calculated by the harmonic theory of Allen and Feldman, in r²SCAN+rVV10 without spin, by our plane-wave PAW DFT code. That relaxed the cell's atoms again at its volume, to 0.003 eV/Å, and found its force constants by perturbation theory, at 420 eV and Γ. They were interpolated to 4×4×4 wavevectors, with the long-ranged forces of the Born charges. A mode's diffusivity sums its couplings to the others by the heat flux, and we gave that sum's delta function a Gaussian's standard deviation of 0.42 meV, which is four spacings of the lower half of the modes. The modes have Bose–Einstein statistics, and the structure is frozen at every temperature. Anharmonicity, the long free paths of sound waves, any electrons' heat and a film's interfaces are left out.", "known_error": "It usually reads low, and it failed its check on changes. For about 35 chalcogenide glasses and films at room temperature, it gave a median of about 0.75 of the measured value, and 0.6 to 1.15 for eight in ten. Most bulk selenides read about 0.7, as did Ge₂Sb₂Te₅, the best-measured film, while one laboratory's films and two Te-rich glasses mostly read high. It followed the changes among bulk Ge–Ga–Se glasses, but among like tellurides it did worse than assuming none. Other temperatures are unchecked, and many such glasses soften or crystallise below 600 K.", "at_300_k_w_per_m_k": 0.192, "along_x_y_and_z_at_300_k_w_per_m_k": [0.181, 0.198, 0.196], "by_temperature_w_per_m_k": {"100 K": 0.168, "150 K": 0.181, "200 K": 0.187, "250 K": 0.19, "300 K": 0.192, "400 K": 0.194, "500 K": 0.194, "600 K": 0.195}}, "dielectric_response": {"method": "Perturbation theory in r²SCAN+rVV10 by our DFT code, on one shifted k-point, with the ions' part from the harmonic modes at Γ. One soft mode can dominate that part in a cell.", "known_error": "These weren't checked against measurements, and defect levels in a quenched cell's gap can inflate them. In 99 chalcogenide cells the electronic constant was a median 6% above that of a method in VASP, and the static one 9%. In this cell, the program warned that the k-points may be too few for this response.", "electronic_dielectric_constant": 8.52, "static_dielectric_constant": 18.2, "mean_born_charges_e": {"Ga": 2.52, "Ge": 2.4, "Se": -1.79}}, "run_times": ["r²SCAN+rVV10 relaxation, perturbation theory with a field and Allen–Feldman sums in our DFT code (101 atoms): 3,059 s on 16 vCPUs (AMD EPYC)."]}